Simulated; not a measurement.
{"material": "amorphous La₄₉Hf₂₈Zr₂₃ oxide", "family": "amorphous high-κ oxides", "design": {"base": "La", "second": "Zr", "second_percent": 23, "third": "Hf", "third_percent": 28, "fourth": null, "fourth_percent": 0, "nitrogen": 0}, "nominal_atomic_percent": {"Hf": 10.16, "La": 17.79, "O": 63.7, "Zr": 8.35}, "method": "One cell of this glass, which learned potentials quenched from the melt and DFT then relaxed. One cell's values scatter about the glass's. Springs kept the hot anions from pairing. So fast a quench leaves more disorder than a real glass has, and the composition may really crystallise or unmix. VASP then calculated the cells in r²SCAN+rVV10 at one k-point, without spin. A cell counts as relaxed if no force is over 0.15 eV/Å. A learned potential proposes how the ions follow a strain or a field, and directions in which it slides are pinned. That can leave one cell's modulus a fifth too high. The moduli are Voigt's averages, an upper bound. Neighbours are counted within 1.32 times the cation's usual distance to its three nearest anions, and their means are over the cations. The mean bond length averages each kind of bond's median. The formation energy is from the elements' crystals and molecules, whose runs had their own cutoff and k-meshes, with no correction. The electrons' responses are plain r²SCAN's. The spectrum is of independent electrons on a finer mesh, with the empty bands raised by HSE06's shift. Tauc's line is fitted where α is 30,000 to 200,000 per cm, and no gap is given where it ends well below the cells' lowest transitions. The index is at 633 nm, from ε∞ in a finite field, with that spectrum's dispersion.", "check_against_measurements": {"summary": "Against measurements on dense films and bulk glasses of oxides and oxynitrides, this method's mean error, and its root-mean-square error in a change, were: density 1% low and 5% (45 cases); Young's modulus 18% low and 21% (29 cases); index 1% high and 3% (34 cases); dielectric constant κ 3% low and 37% (76 cases); Tauc gap 13% low and 23% (31 cases, and 1 with no value). Over amorphous materials of all sorts, they were 1% high and 2% for 50 bond lengths, and 1% high and 13% for 53 coordination numbers. No formation energy or thermal conductivity was compared.", "properties": {"density": {"bar": "met", "least_change_taken_as_resolved": "12%"}, "Young's modulus": {"bar": "missed, with an error in a change of 21% (23% among films), against a bar of 11% and 64% for predicting no change", "least_change_taken_as_resolved": "26%"}, "refractive index": {"bar": "missed, with an error in a change of 4.1% among films, against a bar of 3.5% and 19% for predicting no change", "least_change_taken_as_resolved": "7%"}, "dielectric constant κ": {"bar": "missed, with an error in a change of 37% (45% among films), against a bar of 15% and 90% for predicting no change", "least_change_taken_as_resolved": "57%"}, "Tauc gap": {"bar": "missed, with an error in a change of 23%, against a bar of 9% and 39% for predicting no change", "least_change_taken_as_resolved": "26%"}, "mean bond length": {"bar": "missed, with an error in a change of 2.7% among films, against a bar of 2% and 22% for predicting no change", "least_change_taken_as_resolved": "4%"}, "mean coordination number": {"bar": "missed, with an error in a change of 13% (15% among films), against a bar of 10% and 69% for predicting no change", "least_change_taken_as_resolved": "17%"}}}, "known_limit": "In the comparison with measurements, five of nine films with much La or Zr had a calculated κ of 1.6 to 1.8 times the measured one, though two of LaLuO₃ had a third too little. So a rise in κ that comes from adding either may not be real.", "atoms_in_the_cell": {"Hf": 10, "La": 18, "O": 63, "Zr": 8}, "density_g_per_cm3": 6.896, "youngs_modulus_gpa": 92.963, "mean_coordination": 6.583, "mean_bond_length_angstrom": 2.31, "formation_energy_ev_per_atom": -3.739, "bulk_modulus_gpa": 102.998, "shear_modulus_gpa": 34.442, "failures": [], "structure_from_the_learned_potential": {"cubic_cell_side_angstrom": 11.364, "positions_angstrom": {"Hf": [[8.351, 1.127, 9.213], [2.802, 7.338, 5.507], [10.451, 5.817, 5.747], [7.481, 3.288, 6.312], [5.241, 3.622, 9.149], [2.993, 10.175, 9.747], [1.02, 0.363, 3.691], [7.385, 6.008, 11.034], [4.103, 6.367, 2.633], [2.284, 10.334, 6.286]], "La": [[2.07, 8.613, 1.207], [7.734, 0.432, 3.708], [10.294, 10.577, 0.564], [2.171, 4.392, 7.441], [0.622, 1.253, 9.36], [7.963, 8.792, 9.255], [5.84, 0.376, 11.288], [4.375, 10.416, 3.544], [9.914, 4.488, 9.167], [5.76, 10.551, 6.995], [0.248, 8.227, 8.569], [4.148, 6.981, 9.799], [2.012, 4.449, 0.301], [5.929, 6.329, 6.313], [11.207, 8.49, 3.851], [10.185, 1.036, 6.397], [7.025, 8.495, 2.111], [7.802, 5.176, 3.502]], "O": [[8.564, 2.629, 4.631], [11.035, 3.929, 4.951], [4.343, 6.29, 4.652], [8.422, 6.493, 9.455], [7.02, 8.402, 7.038], [8.582, 10.785, 5.953], [3.863, 0.336, 5.944], [8.408, 4.304, 11.011], [6.598, 7.949, 11.036], [2.834, 3.377, 5.304], [5.783, 5.179, 2.184], [2.702, 0.48, 2.52], [8.741, 2.539, 7.734], [8.385, 6.524, 1.428], [9.822, 2.239, 10.261], [8.209, 0.484, 11.216], [0.66, 4.911, 2.239], [2.122, 8.285, 10.112], [0.984, 2.403, 3.279], [9.951, 0.115, 8.564], [4.122, 2.925, 7.61], [8.57, 5.107, 5.998], [10.132, 6.308, 3.717], [1.281, 8.503, 6.346], [3.306, 0.799, 9.919], [11.124, 6.011, 7.692], [6.388, 10.761, 1.978], [1.023, 0.478, 5.792], [5.04, 1.678, 3.707], [5.991, 3.971, 5.039], [10.373, 0.767, 4.123], [4.527, 9.357, 8.872], [4.745, 8.27, 2.44], [0.407, 3.132, 8.195], [3.289, 4.341, 2.606], [4.216, 2.264, 0.758], [10.076, 9.019, 10.091], [3.25, 6.565, 0.714], [6.513, 2.238, 9.853], [6.389, 1.559, 6.348], [0.248, 10.357, 2.409], [3.304, 4.633, 9.571], [1.327, 5.802, 5.431], [1.14, 10.852, 11.118], [11.203, 7.824, 1.515], [1.284, 2.272, 0.028], [11.248, 5.409, 11.031], [6.395, 10.106, 4.686], [2.0, 10.007, 4.265], [9.886, 7.877, 5.879], [3.911, 9.042, 5.831], [1.627, 10.442, 8.244], [6.432, 4.405, 7.764], [2.291, 7.311, 3.385], [5.683, 5.248, 10.336], [3.587, 6.515, 7.276], [6.894, 2.385, 1.694], [7.005, 10.98, 8.983], [8.867, 9.442, 3.403], [3.695, 10.294, 0.373], [9.836, 1.416, 1.775], [7.153, 7.267, 4.349], [9.377, 3.997, 2.092]], "Zr": [[8.168, 8.876, 5.335], [2.6, 0.895, 0.577], [10.32, 2.72, 3.385], [10.463, 5.957, 1.473], [8.651, 2.544, 0.62], [4.526, 2.281, 5.675], [1.621, 4.303, 3.962], [5.087, 3.126, 2.33]]}}, "structure_relaxed_by_dft": {"cubic_cell_side_angstrom": 11.319, "positions_angstrom": {"Hf": [[8.324, 1.111, 9.133], [2.845, 7.266, 5.557], [10.404, 5.789, 5.768], [7.423, 3.27, 6.256], [5.172, 3.571, 9.128], [2.993, 10.125, 9.678], [1.035, 0.357, 3.661], [7.288, 5.978, 11.037], [4.082, 6.345, 2.637], [2.278, 10.263, 6.242]], "La": [[2.137, 8.67, 1.243], [7.844, 0.464, 3.679], [10.226, 10.477, 0.611], [2.099, 4.34, 7.446], [0.581, 1.202, 9.318], [7.869, 8.76, 9.272], [5.84, 0.346, 11.236], [4.399, 10.465, 3.55], [9.796, 4.468, 9.116], [5.73, 10.518, 6.944], [0.224, 8.195, 8.532], [4.108, 6.941, 9.777], [1.994, 4.441, 0.326], [5.989, 6.348, 6.332], [11.228, 8.396, 3.852], [10.258, 1.303, 6.324], [6.951, 8.464, 2.186], [7.77, 5.145, 3.517]], "O": [[8.568, 2.695, 4.6], [11.025, 3.9, 4.983], [4.426, 6.33, 4.653], [8.265, 6.452, 9.405], [7.072, 8.421, 7.022], [8.649, 10.834, 5.845], [3.831, 0.339, 5.885], [8.364, 4.311, 10.999], [6.499, 7.905, 11.046], [2.828, 3.46, 5.297], [5.778, 5.21, 2.126], [2.671, 0.363, 2.419], [8.654, 2.578, 7.716], [8.363, 6.546, 1.427], [9.754, 2.228, 10.202], [8.208, 0.423, 11.147], [0.456, 4.596, 2.266], [2.11, 8.272, 10.075], [1.13, 2.387, 3.324], [9.918, 0.154, 8.43], [4.047, 2.848, 7.603], [8.512, 5.109, 6.032], [10.128, 6.223, 3.725], [1.294, 8.446, 6.314], [3.283, 0.81, 9.826], [11.07, 5.966, 7.728], [6.396, 10.715, 1.97], [1.037, 0.443, 5.733], [4.921, 1.693, 3.668], [5.947, 3.954, 4.973], [10.392, 0.883, 4.06], [4.531, 9.288, 8.824], [4.572, 8.302, 2.467], [0.294, 2.994, 8.003], [3.269, 4.36, 2.577], [4.178, 2.312, 0.72], [10.004, 8.995, 10.06], [3.229, 6.567, 0.721], [6.508, 2.239, 9.83], [6.343, 1.552, 6.303], [0.238, 10.279, 2.418], [3.223, 4.579, 9.56], [1.305, 5.787, 5.543], [1.155, 10.794, 11.086], [11.264, 7.704, 1.538], [1.258, 2.279, 0.004], [11.186, 5.351, 10.982], [6.435, 10.057, 4.66], [2.027, 9.893, 4.211], [9.906, 7.852, 5.872], [3.923, 8.999, 5.858], [1.617, 10.395, 8.192], [6.331, 4.364, 7.716], [2.21, 6.955, 3.443], [5.616, 5.183, 10.317], [3.598, 6.452, 7.287], [6.837, 2.335, 1.679], [6.941, 10.942, 8.944], [8.879, 9.41, 3.345], [3.745, 10.273, 0.305], [9.83, 1.447, 1.738], [7.193, 7.273, 4.361], [9.244, 3.994, 2.067]], "Zr": [[8.215, 8.92, 5.322], [2.6, 0.927, 0.516], [10.432, 2.825, 3.264], [10.384, 5.904, 1.452], [8.584, 2.523, 0.603], [4.476, 2.3, 5.652], [1.645, 4.42, 3.967], [5.064, 3.137, 2.309]]}}, "run_times": ["melt and quench on the learned potential PET-MAD-S 1.6 (with VASP's single points, to correct its pressure), 6 runs (99 to 102 atoms): 7,723 to 15,906 s each on 4 vCPUs (AMD EPYC).", "r²SCAN+rVV10 relaxation in VASP, 6 runs (99 to 102 atoms): 396 to 2,182 s each on 16 vCPUs (AMD EPYC, Intel Xeon).", "r²SCAN response to a field in VASP, 4 runs (99 to 102 atoms): 2,109 to 5,748 s each on 16 vCPUs (AMD EPYC, Intel Xeon).", "r²SCAN+rVV10 force constants in VASP, 4 runs (99 to 102 atoms): 695 to 2,248 s each on 16 vCPUs (AMD EPYC, Intel Xeon).", "r²SCAN+rVV10 elastic constants in VASP, 6 runs (99 to 102 atoms): 1,728 to 4,019 s each on 16 vCPUs (AMD EPYC, Intel Xeon).", "HSE06 levels in VASP, 4 runs (99 to 102 atoms): 395 to 789 s each on 16 vCPUs (AMD EPYC, Intel Xeon).", "r²SCAN optical spectrum in VASP, 4 runs (99 to 102 atoms): 850 to 1,591 s each on 16 vCPUs (AMD EPYC, Intel Xeon)."]}